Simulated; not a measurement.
{"formula": "Pd8SnP2", "space_group": "C2/m", "property": "Mössbauer parameters", "of": {"nucleus": "119Sn"}, "method": {"name": "r²SCAN", "program": "dft", "known_error": "In our tests its isomer shifts missed 27 measured ones by 0.12 mm/s on average, and its splittings were typically a quarter off, and too large for tin(II)."}, "notes": ["The parameters are for atoms at rest. Velocities are for the γ ray of 23.87 keV. The splitting has the sign of eQVzz, for the excited level's tabulated quadrupole moment Q of −132 mb (Stone, IAEA, INDC(NDS)-0833, 2021).", "The isomer shift is against CaSnO₃ or SnO₂, from the density at the nucleus by a straight line that is fitted to the measured shifts of 27 sites. How well it ranks similar crystals hasn't been tested.", "Spin–orbit coupling is left out, which can move the gradients at and beside Sn. In our tests it moved some heavy elements' by next to nothing, and Bi's in Bi₂Se₃ by over half."], "structure": {"cell": {"a": 7.372, "b": 10.797, "c": 4.377, "beta": 104.65}, "sites": [["Pd", "4g", 0, 0.2485, 0], ["Pd", "4i", 0.3818, 0, 0.1899], ["Pd", "8j", 0.1949, 0.1315, 0.5907], ["Sn", "2a", 0, 0, 0], ["P", "4h", 0, 0.3228, 0.5]], "relaxed_in": "r²SCAN", "starting_structure": "a calculated one from the Alexandria database"}, "values": {"sites": {"Sn": {"isomer_shift_mm_per_s": 1.54, "quadrupole_splitting_mm_per_s": -0.62, "Vzz_1e21_V_per_m2": 7.36, "asymmetry": 0.23, "Vzz_axis": "at 90° to its shortest bond (to Pd)"}}}, "ground_state": {"method": "r²SCAN", "program": "dft", "energy_above_hull_meV_per_atom": 21, "magnetic_order": "none"}, "notes_on_the_results": {"notes": ["By Löwdin's projections, Sn's valence shell holds 1.38 s and 2.73 p electrons, of which the p orbital along the axis of Vzz holds 0.89 electrons, and the two across it 0.92 each on average. These counts move charge from anions to cations, so they compare only between sites with like neighbours, and to about 0.03 electron. In our tests an imbalance of under 0.2 electron followed the gradient poorly. In a few test crystals an s electron was worth about +3.6 mm/s of shift, and a p electron −0.4."]}, "run_times": {"this_property": ["r²SCAN single point with electric field gradients, 2 runs (11 atoms): 16 s (588 k-points) and 24 s (1,215 k-points) on 16 vCPUs (AMD EPYC).", "r²SCAN single point (11 atoms, 588 k-points): 23 s on 16 vCPUs (AMD EPYC).", "Together these used 17 vCPU-minutes."]}}